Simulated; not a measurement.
{"formula": "ScCo2Al", "space_group": "P4/mmm", "property": "magnetic ground state among collinear orders", "method": {"name": "r²SCAN", "program": "dft", "known_error": "On metals of V to Ni other than oxides and halides in our tests, it told rightly whether a magnet has a net moment or is an antiferromagnet in 82 of 96, made strong magnets' net moments 14% too large on average, and gave moments to 13 of 22 that have no magnetic order. Its competing phases and elements may have used any of our builds. Put on one zero, their energies agreed within 0.13 meV per atom in nine of ten, but about one magnetic run in fifty ended in another state."}, "notes": ["The moments are spins alone, and a site's is that within a sphere whose radius is about 0.4 of its atom's shortest bond.", "r²SCAN puts the magnetic metals Cr, Fe and Co too low in energy beside many of their compounds, so one that has been made can seem unstable, most of all where that element is among its competing phases.", "Plain r²SCAN's moments in the antiferromagnetic metals that we tested were about right where the measured ones are large, but 1 to 2 μB too high where those are about 2 μB or less. Plain r²SCAN also gives moments, small or large, to many metals that have no magnetic order."], "caution": "Some of these results are doubtful; see the notes after them.", "structure": {"cell": {"a": 4.228, "c": 2.974}, "sites": [["Sc", "1a", 0, 0, 0], ["Co", "2e", 0, 0.5, 0.5], ["Al", "1c", 0.5, 0.5, 0]], "relaxed_in": "r²SCAN", "starting_structure": "a calculated one from the Open Quantum Materials Database"}, "values": {"magnetic_order": "antiferromagnetic", "kind_of_order_is_decided_in_this_method": true, "net_moment_μB_per_formula_unit": 0.0, "site_moments_μB": {"Co": [0.96, -0.96]}, "list_of_orders": [{"order": "the ground state's order (spins opposed in all of the Co–Co pairs at 2.97 Å and none at 2.99 Å)", "energy_meV_per_magnetic_atom": -38}, {"order": "spins opposed in none of the Co–Co pairs at 2.97 Å and half at 2.99 Å (0.7 μB on Co)", "energy_meV_per_magnetic_atom": -18.5}, {"order": "spins opposed in none of the Co–Co pairs at 2.97 Å and all at 2.99 Å (0.7 μB on Co)", "energy_meV_per_magnetic_atom": -8.9}, {"order": "parallel spins (0.2 μB on Sc and 0.4 μB on Co)", "energy_meV_per_magnetic_atom": 0}]}, "ground_state": {"method": "r²SCAN", "program": "dft", "energy_above_hull_meV_per_atom": 56}, "notes_on_the_results": {"notes": ["By their coarse meshes of k-points, the list's energies can be several meV off.", "Another structure of this formula, one from the Materials Project in space group Fm-3m, lies 51 meV per atom below the crystal.", "Spins are opposed in all of the Co–Co pairs at 2.97 Å and in none at 2.99 Å. The spins form alternating (001) layers, 3.0 Å apart.", "This is the lowest state found from 15 collinear starts. The list's distances and energies, per Co, are from rougher runs with fewer k-points, on one structure close to the final one. With the two compared states relaxed and with the full k-points, this state lies 21 meV per Co below the state whose large Co spins are parallel. The list leaves out further states, from −3.8 up."]}}